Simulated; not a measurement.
{"material": "TaSi₂ on GaN(000-1)", "family": "contacts to nitride semiconductors", "design": {"semiconductor": "GaN", "face": "(000-1)", "contact": "TaSi2"}, "name": "TaSi₂ on GaN(000-1)", "semiconductor": "GaN", "semiconductor_face": "(000-1)", "contact": "TaSi2", "contact_structure": "CrSi₂ type", "contact_space_group": "P6_222", "spin": "none, so any magnetic order is left out", "terminating_element": null, "segregated_element": null, "method": "Periodic cells of alternating semiconductor and contact, each with two interfaces and its own orientation of the contact, which takes the strain. The learned potential PET-MAD chose each cell's endings and arrangement. Our DFT code then relaxed all but the semiconductor's middle in r²SCAN (PAW, 480 eV). A barrier joins r²SCAN's Fermi level to the bulk's HSE06 band edges through the electrostatic potential in that middle, with spin–orbit coupling in the valence edge. It is the named face's, and the interface energy is the mean of that face's and the opposite one's. The interface energy is against the bulk semiconductor and the strained contact, whose strain energy is the learned potential's, at the chemical potentials given, which are in the middle of any range that is left free, and against the pure element for any added atoms. That with no reservoir has each cell at the potentials that favour it least, of those that the two crystals allow. A relaxation has settled once its forces are under 0.12 eV/Å and the next step promises under 0.03 eV, or once they are under 0.35 eV/Å and two steps have gained under 0.03 eV.", "check_against_measurements": {"summary": "This method failed its comparison with measurements on such contacts. Against published electron barriers of 13 contacts on GaN and AlN, it was 1.16 eV off (root mean square), though studies of n-type and p-type layers differ by more than that among themselves. Within one study, the difference between two contacts was 1.00 eV off, which is worse than the 0.42 eV of predicting none. AlGaN₂, BN, most compounds and interface energies are unchecked. That comparison came before the search was made to favour stoichiometric faces, and a rerun of most of its cases was still worse than predicting none. The calculated gaps of GaN and AlN are 3.15 and 5.61 eV, against a measured 3.43 (Liu et al., MRS Proceedings) and 6.02 (Physical Review B 82, 075208, 2010). So these values are this method's, and aren't known to be a real contact's.", "properties": {}}, "notes": ["on this polar face the barrier is rough, as the potential's slope in the semiconductor's middle is followed in a straight line to the face", "every interface is clean and at 0 K; the search lets the outer 3 to 4 Å of each crystal mix, which for a reactive metal can take up most or all of the contact, as that may be only 11 Å thick", "the search is short and can miss the lowest arrangement, and the barriers have no image lowering or band bending", "the k-mesh is shifted to leave out the zone's centre, so states at a band's very edge aren't sampled; a negative barrier means that the Fermi level lies in the band, and its size is rough", "VASP supplied the band edges' small steps from the k-mesh to the true extrema, and the spin–orbit shift", "in choosing the cells, any more or less N than a stoichiometric face has was priced at whichever end of the semiconductor's range of chemical potentials favours it least", "the search could add or remove outer atoms, so the element that meets the contact needn't be the one that usually ends this face"], "caution": "Some of these results are doubtful; see the notes after them.", "electron_barrier_eV": -0.1, "hole_barrier_eV": 3.25, "hse06_band_gap_eV": 3.15, "interface_energy_J_per_m2": 1.62, "interface_energy_with_no_reservoir_J_per_m2": 2.17, "values_are": "means over the cells", "cells_without_a_result": 0, "barrier_standard_error_eV": 0.19, "barrier_standard_error_is": "from the 0.27 eV by which such a contact's cells usually scatter", "chemical_potentials_against_the_elements_eV": {"Ga": -0.65, "N": -0.65, "Ta": -0.69, "Si": -0.35}, "cells": [{"contact_face": "(0001)", "contact_strains_percent": [1.9, 1.9], "area_angstrom2": 61.6, "formula": "Ga56N61Si41Ta19", "electron_barrier_eV": -0.08, "hole_barrier_eV": 3.23, "interface_energy_J_per_m2": 1.6, "rough_electron_barrier_at_the_opposite_face_eV": 0.91, "k_mesh": [4, 4, 1], "largest_force_eV_per_angstrom": 0.027, "relaxation_settled": true, "thickest_mixed_layer_angstrom": 0.0, "contact_atoms": 60, "contact_atoms_over_3.6_angstrom_from_the_semiconductors": 40, "structure_from_the_learned_potential": {"lattice_angstrom": [[-7.971, -2.761, 0.0], [-1.594, -8.284, 0.0], [3.851, 5.121, 36.378]], "species": ["Si", "Si", "Ta", "Ta", "Si", "Ta", "Si", "Si", "Si", "Si", "Ta", "Ta", "Si", "Si", "N", "Ta", "Si", "Si", "N", "N", "N", "N", "N", "Ga", "Ga", "Ga", "Ga", "Ga", "Ga", "Ga", "N", "N", "N", "N", "N", "N", "Ga", "Ga", "Ga", "Ga", "Ga", "Ga", "Ga", "N", "N", "N", "N", "N", "N", "N", "Ga", "Ga", "Ga", "Ga", "Ga", "Ga", "Ga", "N", "N", "N", "N", "N", "N", "N", "Ga", "Ga", "Ga", "Ga", "Ga", "Ga", "Ga", "N", "N", "N", "N", "N", "N", "N", "Ga", "Ga", "Ga", "Ga", "Ga", "Ga", "Ga", "N", "N", "N", "N", "N", "N", "N", "Ga", "Ga", "Ga", "Ga", "Ga", "Ga", "Ga", "N", "N", "N", "N", "N", "N", "N", "Ga", "Ga", "Ga", "Ga", "Ga", "Ga", "Ga", "N", "N", "N", "N", "N", "N", "N", "Ga", "Ga", "Ga", "Ga", "Ga", "Ga", "Ga", "N", "N", "N", "N", "N", "N", "N", "Si", "Si", "Si", "Si", "Si", "Si", "Ta", "Ta", "Ta", "Si", "Si", "Ta", "Si", "Si", "Si", "Si", "Ta", "Ta", "Ta", "Si", "Si", "Si", "Si", "Si", "Si", "Si", "Si", "Si", "Ta", "Ta", "Ta", "Si", "Si", "Si", "Si", "Si", "Si", "Ta", "Ta", "Ta", "Si", "Si", "Si"], "cartesian_positions_angstrom": [[-6.926, -6.569, -13.166], [-2.047, -7.516, -13.131], [-4.729, -8.351, -13.094], [-6.259, -3.717, -13.057], [-0.92, -1.912, -13.147], [-1.538, -4.72, -12.981], [-7.363, -9.18, -13.026], [-4.143, -5.547, -13.004], [-3.648, -2.884, -12.994], [-3.182, -8.224, -11.098], [-5.745, -6.067, -11.038], [-8.748, -9.87, -10.956], [-7.651, -4.217, -10.807], [-6.134, -8.874, -10.887], [-1.69, -4.456, -10.387], [-2.094, -2.496, -10.993], [-3.139, -5.363, -10.677], [-5.117, -3.042, -10.532], [-3.789, -1.938, -9.96], [-6.365, -7.481, -9.907], [-2.88, -6.933, -9.946], [-4.584, -4.618, -9.932], [-1.598, -2.752, -7.596], [-3.271, -1.833, -8.038], [-7.938, -4.589, -8.185], [-7.996, -10.169, -8.243], [-6.386, -7.388, -8.006], [-3.144, -7.334, -8.036], [-4.761, -4.614, -7.952], [-1.553, -4.598, -8.165], [-7.994, -8.313, -7.496], [-6.388, -5.53, -7.465], [0.006, -0.029, -7.466], [-4.751, -8.275, -7.471], [-4.834, -2.764, -7.404], [-3.13, -5.492, -7.44], [-7.983, -8.299, -5.514], [-6.388, -5.526, -5.487], [-4.802, -2.756, -5.464], [-4.768, -8.281, -5.489], [-3.166, -5.511, -5.476], [-1.59, -2.759, -5.538], [0.007, -0.01, -5.508], [-1.581, -4.585, -4.885], [-7.981, -4.608, -4.887], [-7.986, -10.122, -4.867], [-6.381, -7.376, -4.895], [-4.784, -4.61, -4.88], [-3.181, -1.846, -4.895], [-3.178, -7.359, -4.883], [-1.594, -4.602, -2.917], [-7.971, -4.602, -2.917], [-7.971, -10.125, -2.917], [-6.377, -7.363, -2.917], [-4.783, -4.602, -2.917], [-3.188, -1.841, -2.917], [-3.188, -7.363, -2.917], [-7.971, -8.284, -2.277], [-6.377, -5.522, -2.277], [-4.783, -2.761, -2.277], [-4.783, -8.284, -2.277], [-3.188, -5.522, -2.277], [-1.594, -2.761, -2.277], [0.0, 0.0, -2.277], [-7.971, -8.284, -0.32], [-6.377, -5.522, -0.32], [-4.783, -2.761, -0.32], [-4.783, -8.284, -0.32], [-3.188, -5.522, -0.32], [-1.594, -2.761, -0.32], [0.0, 0.0, -0.32], [-1.594, -4.602, 0.32], [-7.971, -4.602, 0.32], [-7.971, -10.125, 0.32], [-6.377, -7.363, 0.32], [-4.783, -4.602, 0.32], [-3.188, -1.841, 0.32], [-3.188, -7.363, 0.32], [-1.594, -4.602, 2.277], [-7.971, -4.602, 2.277], [-7.971, -10.125, 2.277], [-6.377, -7.363, 2.277], [-4.783, -4.602, 2.277], [-3.188, -1.841, 2.277], [-3.188, -7.363, 2.277], [-7.971, -8.284, 2.917], [-6.377, -5.522, 2.917], [-4.783, -2.761, 2.917], [-4.783, -8.284, 2.917], [-3.188, -5.522, 2.917], [-1.594, -2.761, 2.917], [0.0, 0.0, 2.917], [-7.971, -8.284, 4.854], [-6.377, -5.522, 4.861], [-4.788, -2.758, 4.858], [-4.78, -8.277, 4.856], [-3.183, -5.521, 4.857], [-1.591, -2.758, 4.856], [-0.0, 0.006, 4.851], [-1.588, -4.6, 5.52], [-7.972, -4.589, 5.516], [-7.981, -10.121, 5.53], [-6.38, -7.369, 5.518], [-4.778, -4.602, 5.507], [-3.19, -1.836, 5.5], [-3.183, -7.363, 5.526], [-3.193, -1.827, 7.422], [-7.972, -4.577, 7.445], [-4.774, -4.604, 7.437], [-1.583, -4.606, 7.451], [-6.386, -7.377, 7.45], [-3.169, -7.363, 7.46], [-7.995, -10.115, 7.465], [-6.387, -5.526, 8.057], [-1.6, -2.752, 8.076], [-4.792, -2.743, 8.069], [-4.768, -8.276, 8.107], [-3.174, -5.527, 8.114], [-7.977, -8.288, 8.173], [-9.567, -11.041, 8.211], [-6.36, -5.524, 9.962], [-1.598, -2.729, 9.981], [-4.801, -2.763, 9.977], [-4.758, -8.282, 10.028], [-3.19, -5.507, 10.043], [-7.984, -8.284, 10.128], [-7.968, -2.765, 10.187], [-4.797, -4.591, 10.574], [-3.207, -1.811, 10.668], [-6.344, -7.386, 10.676], [-7.964, -4.65, 10.726], [-1.619, -4.561, 10.738], [-3.189, -7.345, 10.848], [-7.956, -10.119, 10.864], [-6.155, -7.032, 12.433], [-3.402, -2.181, 12.429], [-7.802, -5.213, 12.465], [-1.788, -4.03, 12.474], [-3.66, -6.938, 12.568], [-5.912, -2.23, 12.589], [-4.832, -4.605, 12.706], [-5.643, -8.752, 14.47], [-2.506, -5.125, 14.65], [-2.881, -7.939, 14.554], [-8.377, -9.561, 14.561], [-7.169, -4.099, 14.662], [-1.877, -2.214, 14.641], [-7.793, -6.99, 14.643], [-5.204, -6.0, 14.8], [-4.468, -3.221, 14.804], [-5.659, -2.272, 16.814], [-0.856, -3.231, 16.84], [-4.019, -6.95, 16.812], [-1.418, -6.058, 16.839], [-3.007, -1.435, 16.771], [-6.224, -5.114, 16.853], [-6.673, -7.784, 16.776], [-0.286, -0.399, 16.842], [-3.451, -4.11, 16.852], [-2.233, -3.648, 18.999], [-5.422, -7.313, 18.944], [-7.015, -2.72, 18.998], [-8.023, -8.296, 18.985], [-1.657, -0.932, 18.978], [-4.842, -4.61, 18.97], [-4.257, -1.914, 18.954], [-7.451, -5.576, 19.002], [-2.657, -6.49, 19.0], [-8.343, -9.706, 21.191], [-1.979, -2.316, 21.146], [-5.12, -6.032, 21.124], [-2.433, -5.065, 21.178], [-5.632, -8.754, 21.08], [-7.246, -4.141, 21.166], [-7.695, -6.903, 21.148], [-2.91, -7.798, 21.149], [-4.534, -3.2, 21.147]]}, "structure_relaxed_in_r2scan": {"lattice_angstrom": [[-7.971, -2.761, 0.0], [-1.594, -8.284, 0.0], [3.844, 5.23, 36.411]], "species": ["Si", "Si", "Ta", "Ta", "Si", "Ta", "Si", "Si", "Si", "Si", "Ta", "Ta", "Si", "Si", "N", "Ta", "Si", "Si", "N", "N", "N", "N", "N", "Ga", "Ga", "Ga", "Ga", "Ga", "Ga", "Ga", "N", "N", "N", "N", "N", "N", "Ga", "Ga", "Ga", "Ga", "Ga", "Ga", "Ga", "N", "N", "N", "N", "N", "N", "N", "Ga", "Ga", "Ga", "Ga", "Ga", "Ga", "Ga", "N", "N", "N", "N", "N", "N", "N", "Ga", "Ga", "Ga", "Ga", "Ga", "Ga", "Ga", "N", "N", "N", "N", "N", "N", "N", "Ga", "Ga", "Ga", "Ga", "Ga", "Ga", "Ga", "N", "N", "N", "N", "N", "N", "N", "Ga", "Ga", "Ga", "Ga", "Ga", "Ga", "Ga", "N", "N", "N", "N", "N", "N", "N", "Ga", "Ga", "Ga", "Ga", "Ga", "Ga", "Ga", "N", "N", "N", "N", "N", "N", "N", "Ga", "Ga", "Ga", "Ga", "Ga", "Ga", "Ga", "N", "N", "N", "N", "N", "N", "N", "Si", "Si", "Si", "Si", "Si", "Si", "Ta", "Ta", "Ta", "Si", "Si", "Ta", "Si", "Si", "Si", "Si", "Ta", "Ta", "Ta", "Si", "Si", "Si", "Si", "Si", "Si", "Si", "Si", "Si", "Ta", "Ta", "Ta", "Si", "Si", "Si", "Si", "Si", "Si", "Ta", "Ta", "Ta", "Si", "Si", "Si"], "cartesian_positions_angstrom": [[-6.894, -6.672, -13.18], [-2.017, -7.65, -13.128], [-4.683, -8.45, -13.108], [-6.234, -3.846, -13.093], [-0.85, -1.975, -13.144], [-1.49, -4.82, -13.022], [-7.32, -9.272, -13.046], [-4.097, -5.652, -13.066], [-3.605, -3.034, -13.024], [-3.122, -8.331, -11.079], [-5.66, -6.174, -11.079], [-8.685, -9.958, -10.957], [-7.603, -4.308, -10.772], [-6.091, -8.954, -10.888], [-1.695, -4.45, -10.139], [-2.048, -2.603, -11.009], [-3.021, -5.399, -10.715], [-5.031, -3.123, -10.679], [-3.738, -2.005, -9.967], [-6.356, -7.56, -9.925], [-2.905, -6.992, -9.967], [-4.547, -4.688, -10.001], [-1.591, -2.731, -7.539], [-3.264, -1.846, -8.053], [-7.93, -4.574, -8.196], [-8.018, -10.138, -8.285], [-6.397, -7.397, -8.035], [-3.149, -7.333, -8.048], [-4.754, -4.613, -8.015], [-1.552, -4.586, -8.154], [-7.991, -8.294, -7.449], [-6.37, -5.536, -7.474], [-0.009, -0.019, -7.442], [-4.759, -8.282, -7.466], [-4.835, -2.774, -7.422], [-3.144, -5.495, -7.425], [-7.984, -8.295, -5.514], [-6.383, -5.527, -5.509], [-4.807, -2.759, -5.495], [-4.77, -8.283, -5.502], [-3.172, -5.509, -5.486], [-1.587, -2.753, -5.546], [0.006, -0.007, -5.514], [-1.587, -4.583, -4.864], [-7.973, -4.608, -4.869], [-7.982, -10.123, -4.851], [-6.376, -7.372, -4.874], [-4.787, -4.608, -4.862], [-3.186, -1.845, -4.878], [-3.182, -7.358, -4.863], [-1.594, -4.602, -2.917], [-7.971, -4.602, -2.917], [-7.971, -10.125, -2.917], [-6.377, -7.363, -2.917], [-4.783, -4.602, -2.917], [-3.188, -1.841, -2.917], [-3.188, -7.363, -2.917], [-7.971, -8.284, -2.277], [-6.377, -5.522, -2.277], [-4.783, -2.761, -2.277], [-4.783, -8.284, -2.277], [-3.188, -5.522, -2.277], [-1.594, -2.761, -2.277], [0.0, 0.0, -2.277], [-7.971, -8.284, -0.32], [-6.377, -5.522, -0.32], [-4.783, -2.761, -0.32], [-4.783, -8.284, -0.32], [-3.188, -5.522, -0.32], [-1.594, -2.761, -0.32], [0.0, 0.0, -0.32], [-1.594, -4.602, 0.32], [-7.971, -4.602, 0.32], [-7.971, -10.125, 0.32], [-6.377, -7.363, 0.32], [-4.783, -4.602, 0.32], [-3.188, -1.841, 0.32], [-3.188, -7.363, 0.32], [-1.594, -4.602, 2.277], [-7.971, -4.602, 2.277], [-7.971, -10.125, 2.277], [-6.377, -7.363, 2.277], [-4.783, -4.602, 2.277], [-3.188, -1.841, 2.277], [-3.188, -7.363, 2.277], [-7.971, -8.284, 2.917], [-6.377, -5.522, 2.917], [-4.783, -2.761, 2.917], [-4.783, -8.284, 2.917], [-3.188, -5.522, 2.917], [-1.594, -2.761, 2.917], [0.0, 0.0, 2.917], [-7.972, -8.287, 4.863], [-6.378, -5.526, 4.871], [-4.79, -2.76, 4.869], [-4.781, -8.281, 4.864], [-3.183, -5.524, 4.867], [-1.593, -2.761, 4.865], [-0.002, 0.003, 4.859], [-1.587, -4.602, 5.514], [-7.972, -4.593, 5.506], [-7.984, -10.122, 5.522], [-6.38, -7.373, 5.512], [-4.778, -4.605, 5.499], [-3.19, -1.839, 5.494], [-3.184, -7.367, 5.516], [-3.194, -1.83, 7.433], [-7.974, -4.582, 7.453], [-4.775, -4.608, 7.444], [-1.581, -4.609, 7.464], [-6.386, -7.384, 7.462], [-3.169, -7.371, 7.468], [-8.0, -10.116, 7.476], [-6.388, -5.531, 8.035], [-1.6, -2.754, 8.067], [-4.796, -2.747, 8.043], [-4.768, -8.279, 8.098], [-3.174, -5.532, 8.089], [-7.976, -8.289, 8.172], [-9.567, -11.05, 8.197], [-6.363, -5.531, 9.959], [-1.605, -2.738, 9.993], [-4.815, -2.768, 9.971], [-4.765, -8.291, 10.043], [-3.192, -5.518, 10.042], [-7.99, -8.277, 10.161], [-7.972, -2.787, 10.203], [-4.799, -4.595, 10.52], [-3.225, -1.832, 10.633], [-6.339, -7.373, 10.661], [-7.96, -4.673, 10.718], [-1.633, -4.556, 10.72], [-3.191, -7.359, 10.821], [-7.968, -10.126, 10.835], [-6.118, -7.004, 12.448], [-3.436, -2.191, 12.427], [-7.807, -5.274, 12.485], [-1.822, -3.985, 12.486], [-3.628, -6.939, 12.577], [-5.925, -2.248, 12.593], [-4.796, -4.601, 12.692], [-5.578, -8.757, 14.403], [-2.433, -5.114, 14.658], [-2.86, -7.955, 14.546], [-8.307, -9.534, 14.559], [-7.14, -4.095, 14.639], [-1.829, -2.239, 14.611], [-7.745, -6.975, 14.61], [-5.161, -5.993, 14.768], [-4.41, -3.206, 14.763], [-5.609, -2.274, 16.805], [-0.8, -3.226, 16.843], [-3.962, -6.93, 16.8], [-1.372, -6.071, 16.828], [-2.949, -1.434, 16.748], [-6.18, -5.116, 16.824], [-6.626, -7.77, 16.747], [-0.219, -0.375, 16.824], [-3.398, -4.088, 16.828], [-2.192, -3.614, 18.998], [-5.385, -7.294, 18.941], [-6.973, -2.708, 18.986], [-7.969, -8.293, 18.982], [-1.605, -0.913, 18.972], [-4.791, -4.594, 18.969], [-4.187, -1.916, 18.951], [-7.379, -5.602, 18.996], [-2.596, -6.486, 18.991], [-8.3, -9.699, 21.184], [-1.941, -2.309, 21.137], [-5.083, -6.018, 21.136], [-2.388, -5.051, 21.175], [-5.586, -8.732, 21.071], [-7.19, -4.138, 21.155], [-7.644, -6.894, 21.156], [-2.861, -7.784, 21.148], [-4.474, -3.196, 21.168]]}}, {"contact_face": "(0001)", "contact_strains_percent": [1.9, 1.9], "area_angstrom2": 61.6, "formula": "Ga56N61Si41Ta19", "electron_barrier_eV": -0.13, "hole_barrier_eV": 3.28, "interface_energy_J_per_m2": 1.63, "rough_electron_barrier_at_the_opposite_face_eV": 1.1, "k_mesh": [4, 4, 1], "largest_force_eV_per_angstrom": 0.099, "relaxation_settled": true, "thickest_mixed_layer_angstrom": 0.0, "contact_atoms": 60, "contact_atoms_over_3.6_angstrom_from_the_semiconductors": 39, "structure_from_the_learned_potential": {"lattice_angstrom": [[6.377, 5.523, 0.0], [-7.971, 2.761, 0.0], [-3.438, -1.08, 36.344]], "species": ["Si", "Si", "Ta", "Ta", "Si", "Si", "Ta", "Si", "Si", "Si", "Si", "N", "Ta", "Si", "Si", "Ta", "Ta", "Si", "N", "N", "N", "N", "N", "N", "Ga", "Ga", "Ga", "Ga", "Ga", "Ga", "Ga", "N", "N", "N", "N", "N", "Ga", "Ga", "Ga", "Ga", "Ga", "Ga", "Ga", "N", "N", "N", "N", "N", "N", "N", "Ga", "Ga", "Ga", "Ga", "Ga", "Ga", "Ga", "N", "N", "N", "N", "N", "N", "N", "Ga", "Ga", "Ga", "Ga", "Ga", "Ga", "Ga", "N", "N", "N", "N", "N", "N", "N", "Ga", "Ga", "Ga", "Ga", "Ga", "Ga", "Ga", "N", "N", "N", "N", "N", "N", "N", "Ga", "Ga", "Ga", "Ga", "Ga", "Ga", "Ga", "N", "N", "N", "N", "N", "N", "N", "Ga", "Ga", "Ga", "Ga", "Ga", "Ga", "Ga", "N", "N", "N", "N", "N", "N", "N", "Ga", "Ga", "Ga", "Ga", "Ga", "Ga", "Ga", "N", "N", "N", "N", "N", "N", "N", "Si", "Si", "Si", "Si", "Si", "Si", "Ta", "Ta", "Si", "Si", "Ta", "Ta", "Si", "Si", "Si", "Si", "Ta", "Ta", "Ta", "Si", "Si", "Si", "Si", "Si", "Si", "Si", "Si", "Si", "Ta", "Ta", "Ta", "Si", "Si", "Si", "Ta", "Ta", "Ta", "Si", "Si", "Si", "Si", "Si", "Si"], "cartesian_positions_angstrom": [[0.895, 1.037, -13.149], [-1.817, 2.031, -13.082], [-4.556, 2.88, -13.065], [5.07, 4.752, -13.082], [-2.382, 4.71, -13.094], [2.906, 3.051, -13.039], [0.275, 3.862, -12.925], [2.432, 5.666, -12.911], [-0.3, 6.635, -12.94], [-0.552, 0.918, -11.163], [-3.786, 4.418, -11.104], [0.21, 4.045, -10.432], [-3.058, 1.854, -10.85], [-6.07, 2.089, -10.719], [1.65, 4.984, -10.66], [1.723, 2.106, -10.913], [-1.424, 5.406, -10.884], [4.516, 4.305, -10.542], [2.853, 3.922, -9.985], [1.634, 6.576, -9.894], [-2.672, 3.572, -9.971], [-1.732, 0.488, -9.892], [1.54, 2.747, -7.498], [-0.027, 5.507, -7.495], [-0.004, 3.692, -8.157], [3.12, 3.696, -8.019], [-1.625, 6.448, -8.254], [1.593, 6.469, -7.944], [-3.144, 3.692, -8.045], [-1.572, 0.862, -7.988], [-6.353, 3.675, -8.265], [-3.221, 5.537, -7.484], [-4.765, 2.805, -7.462], [-1.536, 8.252, -7.496], [-1.547, 2.741, -7.486], [3.18, 5.524, -7.38], [-4.782, 2.787, -5.495], [-3.19, 5.531, -5.509], [-1.574, 2.756, -5.499], [-0.017, 5.517, -5.51], [0.028, -0.018, -5.524], [1.576, 2.752, -5.511], [3.186, 5.522, -5.444], [-6.378, 3.685, -4.877], [3.175, 3.667, -4.878], [-3.173, 3.682, -4.889], [-1.599, 6.438, -4.882], [-1.573, 0.912, -4.884], [0.002, 3.684, -4.877], [1.578, 6.455, -4.884], [-6.377, 3.682, -2.917], [3.188, 3.682, -2.917], [-3.188, 3.682, -2.917], [-1.594, 6.443, -2.917], [-1.594, 0.92, -2.917], [0.0, 3.682, -2.917], [1.594, 6.443, -2.917], [-4.783, 2.761, -2.277], [-3.188, 5.522, -2.277], [-1.594, 2.761, -2.277], [0.0, 5.522, -2.277], [0.0, 0.0, -2.277], [1.594, 2.761, -2.277], [3.188, 5.522, -2.277], [-4.783, 2.761, -0.32], [-3.188, 5.522, -0.32], [-1.594, 2.761, -0.32], [0.0, 5.522, -0.32], [0.0, 0.0, -0.32], [1.594, 2.761, -0.32], [3.188, 5.522, -0.32], [-6.377, 3.682, 0.32], [3.188, 3.682, 0.32], [-3.188, 3.682, 0.32], [-1.594, 6.443, 0.32], [-1.594, 0.92, 0.32], [0.0, 3.682, 0.32], [1.594, 6.443, 0.32], [-6.377, 3.682, 2.277], [3.188, 3.682, 2.277], [-3.188, 3.682, 2.277], [-1.594, 6.443, 2.277], [-1.594, 0.92, 2.277], [0.0, 3.682, 2.277], [1.594, 6.443, 2.277], [-4.783, 2.761, 2.917], [-3.188, 5.522, 2.917], [-1.594, 2.761, 2.917], [0.0, 5.522, 2.917], [0.0, 0.0, 2.917], [1.594, 2.761, 2.917], [3.188, 5.522, 2.917], [-4.784, 2.764, 4.857], [-3.189, 5.529, 4.854], [-1.587, 2.766, 4.858], [0.001, 5.522, 4.854], [0.002, 0.001, 4.86], [1.596, 2.767, 4.852], [3.184, 5.524, 4.858], [-6.376, 3.694, 5.514], [3.184, 3.681, 5.525], [-3.186, 3.687, 5.501], [-1.592, 6.437, 5.519], [-1.598, 0.922, 5.506], [0.01, 3.686, 5.53], [1.588, 6.444, 5.52], [-3.183, 3.697, 7.424], [-6.377, 3.706, 7.444], [-1.603, 0.92, 7.436], [-1.587, 6.429, 7.451], [1.582, 6.44, 7.452], [3.173, 3.68, 7.459], [0.022, 3.693, 7.466], [-1.587, 8.278, 8.057], [-4.777, 2.773, 8.073], [-1.587, 2.779, 8.073], [3.174, 5.517, 8.106], [-3.202, 5.53, 8.12], [0.002, 5.52, 8.175], [1.595, 2.766, 8.201], [6.356, 5.518, 9.964], [-4.776, 2.796, 9.978], [-1.579, 2.759, 9.982], [3.192, 5.536, 10.034], [-3.209, 5.524, 10.046], [0.013, 5.525, 10.132], [1.595, 2.757, 10.173], [-1.583, 0.929, 10.577], [-3.171, 3.71, 10.686], [-1.624, 6.423, 10.708], [-6.391, 3.634, 10.709], [1.626, 6.484, 10.714], [3.185, 3.699, 10.846], [-0.009, 3.685, 10.854], [-2.954, 3.34, 12.451], [-6.53, 3.071, 12.449], [1.785, 7.012, 12.454], [-1.836, 6.786, 12.465], [3.615, 4.121, 12.576], [-0.436, 3.274, 12.581], [-1.567, 0.923, 12.714], [-2.38, 5.056, 14.482], [2.884, 3.023, 14.53], [0.325, 4.334, 14.538], [0.777, 1.393, 14.66], [2.433, 5.948, 14.662], [-4.559, 3.244, 14.638], [-0.194, 6.874, 14.64], [5.056, 5.032, 14.808], [-1.847, 2.322, 14.809], [-1.568, 7.351, 16.868], [1.606, 3.672, 16.774], [-3.194, 2.762, 16.871], [-1.064, 4.533, 16.761], [-5.836, 3.606, 16.815], [3.726, 5.437, 16.857], [1.077, 6.504, 16.815], [-3.701, 5.577, 16.758], [-0.511, 1.911, 16.854], [-2.72, 6.415, 18.98], [0.485, 2.805, 18.98], [-4.315, 1.841, 18.985], [0.006, 5.517, 18.967], [-4.767, 4.584, 18.969], [-1.587, 0.919, 18.99], [2.72, 4.539, 18.982], [-2.032, 3.676, 18.994], [-6.827, 2.748, 18.992], [2.407, 5.978, 21.135], [-2.371, 5.046, 21.202], [0.81, 1.382, 21.136], [0.219, 4.102, 21.143], [-4.504, 3.158, 21.143], [5.045, 5.003, 21.1], [-0.204, 6.947, 21.133], [3.005, 3.237, 21.142], [-1.814, 2.354, 21.176]]}, "structure_relaxed_in_r2scan": {"lattice_angstrom": [[6.377, 5.523, 0.0], [-7.971, 2.761, 0.0], [-3.453, -1.033, 36.353]], "species": ["Si", "Si", "Ta", "Ta", "Si", "Si", "Ta", "Si", "Si", "Si", "Si", "N", "Ta", "Si", "Si", "Ta", "Ta", "Si", "N", "N", "N", "N", "N", "N", "Ga", "Ga", "Ga", "Ga", "Ga", "Ga", "Ga", "N", "N", "N", "N", "N", "Ga", "Ga", "Ga", "Ga", "Ga", "Ga", "Ga", "N", "N", "N", "N", "N", "N", "N", "Ga", "Ga", "Ga", "Ga", "Ga", "Ga", "Ga", "N", "N", "N", "N", "N", "N", "N", "Ga", "Ga", "Ga", "Ga", "Ga", "Ga", "Ga", "N", "N", "N", "N", "N", "N", "N", "Ga", "Ga", "Ga", "Ga", "Ga", "Ga", "Ga", "N", "N", "N", "N", "N", "N", "N", "Ga", "Ga", "Ga", "Ga", "Ga", "Ga", "Ga", "N", "N", "N", "N", "N", "N", "N", "Ga", "Ga", "Ga", "Ga", "Ga", "Ga", "Ga", "N", "N", "N", "N", "N", "N", "N", "Ga", "Ga", "Ga", "Ga", "Ga", "Ga", "Ga", "N", "N", "N", "N", "N", "N", "N", "Si", "Si", "Si", "Si", "Si", "Si", "Ta", "Ta", "Si", "Si", "Ta", "Ta", "Si", "Si", "Si", "Si", "Ta", "Ta", "Ta", "Si", "Si", "Si", "Si", "Si", "Si", "Si", "Si", "Si", "Ta", "Ta", "Ta", "Si", "Si", "Si", "Ta", "Ta", "Ta", "Si", "Si", "Si", "Si", "Si", "Si"], "cartesian_positions_angstrom": [[0.823, 1.006, -13.124], [-1.783, 1.994, -13.128], [-4.528, 2.838, -13.111], [5.091, 4.701, -13.095], [-2.368, 4.63, -13.059], [2.911, 2.954, -13.07], [0.278, 3.802, -12.96], [2.456, 5.619, -12.963], [-0.281, 6.591, -13.005], [-0.176, 0.377, -10.974], [-3.765, 4.272, -11.052], [0.078, 4.099, -10.296], [-2.954, 1.642, -10.917], [-5.814, 2.139, -10.9], [1.552, 4.911, -10.716], [1.767, 2.052, -10.919], [-1.403, 5.528, -10.912], [4.396, 4.183, -10.631], [2.78, 3.88, -9.989], [1.65, 6.518, -9.956], [-2.764, 3.342, -9.958], [-1.618, 0.414, -9.911], [1.533, 2.786, -7.449], [-0.012, 5.515, -7.478], [-0.021, 3.7, -8.203], [3.112, 3.696, -8.02], [-1.614, 6.432, -8.273], [1.583, 6.48, -7.98], [-3.161, 3.65, -8.064], [-1.557, 0.86, -7.997], [-6.374, 3.734, -8.294], [-3.23, 5.515, -7.498], [-4.791, 2.803, -7.453], [-1.536, 8.243, -7.48], [-1.551, 2.732, -7.468], [3.176, 5.535, -7.395], [-4.79, 2.785, -5.508], [-3.191, 5.524, -5.53], [-1.571, 2.757, -5.507], [-0.017, 5.515, -5.523], [0.03, -0.02, -5.536], [1.568, 2.759, -5.51], [3.182, 5.524, -5.46], [-6.38, 3.687, -4.857], [3.181, 3.671, -4.864], [-3.175, 3.68, -4.876], [-1.601, 6.436, -4.868], [-1.577, 0.912, -4.87], [-0.003, 3.689, -4.851], [1.577, 6.454, -4.866], [-6.377, 3.682, -2.917], [3.188, 3.682, -2.917], [-3.188, 3.682, -2.917], [-1.594, 6.443, -2.917], [-1.594, 0.92, -2.917], [0.0, 3.682, -2.917], [1.594, 6.443, -2.917], [-4.783, 2.761, -2.277], [-3.188, 5.522, -2.277], [-1.594, 2.761, -2.277], [0.0, 5.522, -2.277], [0.0, 0.0, -2.277], [1.594, 2.761, -2.277], [3.188, 5.522, -2.277], [-4.783, 2.761, -0.32], [-3.188, 5.522, -0.32], [-1.594, 2.761, -0.32], [0.0, 5.522, -0.32], [0.0, 0.0, -0.32], [1.594, 2.761, -0.32], [3.188, 5.522, -0.32], [-6.377, 3.682, 0.32], [3.188, 3.682, 0.32], [-3.188, 3.682, 0.32], [-1.594, 6.443, 0.32], [-1.594, 0.92, 0.32], [0.0, 3.682, 0.32], [1.594, 6.443, 0.32], [-6.377, 3.682, 2.277], [3.188, 3.682, 2.277], [-3.188, 3.682, 2.277], [-1.594, 6.443, 2.277], [-1.594, 0.92, 2.277], [0.0, 3.682, 2.277], [1.594, 6.443, 2.277], [-4.783, 2.761, 2.917], [-3.188, 5.522, 2.917], [-1.594, 2.761, 2.917], [0.0, 5.522, 2.917], [0.0, 0.0, 2.917], [1.594, 2.761, 2.917], [3.188, 5.522, 2.917], [-4.784, 2.762, 4.864], [-3.191, 5.525, 4.862], [-1.587, 2.763, 4.867], [0.001, 5.52, 4.861], [0.001, -0.004, 4.869], [1.595, 2.764, 4.859], [3.183, 5.521, 4.866], [-6.376, 3.69, 5.508], [3.184, 3.679, 5.517], [-3.187, 3.684, 5.498], [-1.592, 6.433, 5.513], [-1.598, 0.919, 5.5], [0.011, 3.685, 5.523], [1.588, 6.444, 5.516], [-3.184, 3.694, 7.434], [-6.375, 3.699, 7.452], [-1.601, 0.915, 7.443], [-1.588, 6.422, 7.461], [1.579, 6.437, 7.464], [3.171, 3.672, 7.466], [0.027, 3.693, 7.475], [-1.586, 8.272, 8.038], [-4.775, 2.77, 8.07], [-1.583, 2.776, 8.049], [3.175, 5.512, 8.084], [-3.203, 5.527, 8.11], [0.001, 5.52, 8.174], [1.594, 2.756, 8.188], [6.362, 5.507, 9.962], [-4.768, 2.789, 9.995], [-1.57, 2.76, 9.974], [3.187, 5.534, 10.029], [-3.205, 5.511, 10.056], [0.012, 5.528, 10.16], [1.595, 2.736, 10.182], [-1.578, 0.927, 10.52], [-3.156, 3.69, 10.667], [-1.633, 6.43, 10.686], [-6.39, 3.613, 10.7], [1.628, 6.488, 10.706], [3.182, 3.694, 10.801], [0.001, 3.676, 10.818], [-2.893, 3.318, 12.46], [-6.557, 3.029, 12.466], [1.844, 7.04, 12.469], [-1.908, 6.81, 12.473], [3.574, 4.097, 12.564], [-0.415, 3.297, 12.586], [-1.581, 0.918, 12.676], [-2.38, 5.054, 14.462], [2.925, 3.01, 14.518], [0.293, 4.354, 14.523], [0.785, 1.399, 14.64], [2.427, 5.954, 14.665], [-4.552, 3.229, 14.597], [-0.203, 6.888, 14.606], [5.052, 5.041, 14.756], [-1.84, 2.301, 14.761], [-1.56, 7.364, 16.844], [1.611, 3.682, 16.725], [-3.191, 2.761, 16.836], [-1.067, 4.537, 16.742], [-5.823, 3.59, 16.789], [3.744, 5.418, 16.826], [1.068, 6.54, 16.797], [-3.7, 5.579, 16.746], [-0.514, 1.934, 16.817], [-2.716, 6.428, 18.977], [0.493, 2.804, 18.96], [-4.328, 1.867, 18.972], [0.009, 5.514, 18.945], [-4.755, 4.594, 18.955], [-1.572, 0.92, 18.964], [2.736, 4.546, 18.949], [-2.028, 3.663, 18.976], [-6.796, 2.747, 18.977], [2.422, 5.978, 21.099], [-2.357, 5.043, 21.189], [0.808, 1.383, 21.139], [0.216, 4.087, 21.128], [-4.514, 3.173, 21.155], [5.002, 4.998, 21.104], [-0.173, 6.938, 21.118], [3.003, 3.249, 21.124], [-1.802, 2.351, 21.16]]}}], "notes_on_the_results": {"notes": ["in cells 1 and 2 the two interfaces together hold much more N than the semiconductor's formula gives, as the search could add and remove atoms; a real contact with less N to draw on could have another barrier", "at electron barriers under 0.29 eV the Fermi level is inside r²SCAN's own conduction band, whose electrons may hold the barrier up", "the search could add or remove atoms at the chemical potentials given, as if from a reservoir, and the interface energy includes what that gained; had the two crystals been their only source, with pure elements left over, the same cells would give 2.17 J/m², or less if those elements reacted in turn"]}, "run_times": ["structure search with the learned potential PET-MAD, 2 runs (177 atoms): 1,016 to 1,042 s each on 16 vCPUs (AMD EPYC).", "r²SCAN relaxation in our DFT code, 2 runs (177 atoms): 431 to 487 s each on 16 vCPUs (AMD EPYC, Intel Xeon).", "r²SCAN single point in our DFT code (177 atoms): 1,004 s on 16 vCPUs (AMD EPYC).", "r²SCAN single point in our DFT code (177 atoms): 213 s on 16 vCPUs (Intel Xeon)."]}